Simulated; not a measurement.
{"material": "amorphous Nb₂O₅", "defect": "interstitial Cl", "method": "These results are calculated by density functional theory, in the hybrid HSE06 unless a key names another functional. The film is modelled by 6 periodic cells, with no surface, which were chosen from 8 for a low energy and a wide gap. First the learned potential PET-MAD-S 1.6 quenched them from the melt at about 60 K/ps, with springs to keep hot anions from pairing. r²SCAN then aged each by keeping whichever of over 100 local disturbances lowered it, and r²SCAN+rVV10 relaxed it to zero stress. Plain r²SCAN then relaxed its atoms once more. Each site is a random hollow of a cell. The film only relaxes about the defect, and isn't melted or annealed with it, so an impurity that was there during growth may be bonded otherwise. The search can move the defect by a bond or more, and to another place at each charge. Our plane-wave PAW DFT code relaxed each charge at fixed volume and spin, first in r²SCAN (500 eV) from distorted starts and from the neighbouring charges' structures, and then in HSE06 (450 eV) from the best of those, at Γ. Spin–orbit coupling and zero-point motion are left out. Charged cells have Kumagai and Oba's correction, and vertical levels that of Gake et al., both in our own code, with the film's dielectric constants from perturbation theory in r²SCAN, at Γ in one to three of its cells.", "known_error": "In our tests, mostly on vacancies, H and main-group guests in oxides and nitrides, a site's thermodynamic level in HSE06 moved by 0.05 eV in VASP at the same structures (root mean square), by 0.2 in a cell four times as large, and by 0.2 with 60% more starts, which moved a mean of six sites by 0.1. Most hardly moved, and a few by 1 eV or more. Those starts moved HSE06's vertical levels by 0.4 eV, and formation energies in both HSE06 and r²SCAN by 0.2, apart from two sites in Si₃N₄. Where we compared them, HSE06's gaps of such cells lay from about 1.5 eV under measured ones (SiO₂ and AlN) to about 1 over (Nb₂O₅), so whether a level near an edge is in a real film's gap isn't settled.", "check_against_measurements": "In HSE06, eleven vertical levels in amorphous oxides were 0.9 eV from measured absorption, photoemission and detrapping energies (root mean square), which misses our bar of 0.6, though an absorption also has the attraction that these leave out. The error in a change was 1.2 eV, against 2.1 for predicting none. HSE06's thermodynamic levels in two silicate glasses failed against redox potentials in melts: under 80% of pairs were in order, and changes were worse than predicting none. A melt compensates each charge and these cells don't, and the errors follow the defect's charge, by about 1 eV for each unit.", "warnings": ["Some of these results are doubtful; see the notes after them."], "definitions": "A level is the Fermi level at which two relaxed charges are equal in energy, whatever barrier lies between them. A vertical level keeps the atoms of its first charge, and has no attraction between electron and hole. Each method's edges are its own highest filled and lowest empty levels of the same cell with nothing added. They can be tail states, and they and the film's own traps can lie on the miscoordinated atoms that a fast quench leaves. U is the level at which a charge gains an electron less that at which it loses one. It is given only at sites where every carrier is on or beside the defect, so its mean needn't be the difference of the mean levels. A carrier counts as spread if under about half of it lies in a sphere of 15 atoms' volume. So small a cell can't hold a shallow, hydrogen-like state. A state with no unpaired electron is spin-restricted. Each method has its own state of each charge, which is the lowest that it found, except that one with a spread carrier has to be 0.7 eV lower to count, and one with a carrier trapped elsewhere 0.5 eV. Charges that weren't tried can be lower, as the film itself can trap further carriers. A bond is any contact within 0.45 Å of the covalent radii's sum that no third atom bridges at over 80°. Formation energies have the Fermi level at the method's own valence edge, and exchange atoms with Cl₂ molecules. They leave out what the glass itself gained, where undoing the defect shows a gain. An atom's spin or share is that in its Voronoi cell.", "charges_tried": ["+1", "0", "−1"], "site": "3 of 6", "place_angstrom": [8.2, 3.83, 7.63], "the_host_cells_atoms_by_number_of_bonds_in_r2scan": {"Nb": {"5": 15, "6": 15}, "O": {"1": 1, "2": 58, "3": 16}}, "structure_before_relaxing_made_from_the_r2scan_host": {"lattice_angstrom": [[11.75, 0.633, -0.668], [0.645, 11.845, -0.125], [-0.666, -0.126, 11.288]], "positions_angstrom": {"Nb1": [1.03, 0.92, 2.02], "Nb2": [6.25, 6.37, 5.54], "Nb3": [9.47, 6.59, 7.51], "Nb4": [0.09, 5.66, 10.86], "Nb5": [8.67, 11.7, 2.58], "Nb6": [3.38, 1.25, 7.48], "Nb7": [7.67, 9.99, 5.07], "Nb8": [6.0, 10.78, 8.37], "Nb9": [1.45, 8.86, 9.73], "Nb10": [4.15, 7.57, 7.63], "Nb11": [0.58, 3.43, 3.97], "Nb12": [4.41, 10.89, 3.3], "Nb13": [10.33, 3.9, 0.17], "Nb14": [7.87, 1.0, 9.8], "Nb15": [3.02, 8.23, 1.45], "Nb16": [5.35, 5.57, 0.38], "Nb17": [8.55, 8.78, 1.17], "Nb18": [7.04, 7.08, 9.2], "Nb19": [11.42, 10.81, 0.43], "Nb20": [7.35, 1.25, 6.17], "Nb21": [3.65, 2.7, 1.83], "Nb22": [4.13, 3.24, 5.2], "Nb23": [2.99, 4.23, 8.83], "Nb24": [11.64, 7.61, 2.38], "Nb25": [9.48, 4.25, 5.51], "Nb26": [8.15, 5.89, 2.36], "Nb27": [5.71, 0.15, 0.56], "Nb28": [2.42, 10.56, 6.39], "Nb29": [11.21, 9.23, 5.81], "Nb30": [0.96, 0.78, 9.57], "O31": [3.59, 1.39, 5.61], "O32": [8.13, 5.75, 6.13], "O33": [9.82, 11.8, 10.52], "O34": [11.18, 2.21, 0.68], "O35": [1.4, 8.02, 2.43], "O36": [2.39, 2.18, 9.06], "O37": [2.99, 0.69, 2.69], "O38": [10.12, 4.75, 7.2], "O39": [0.55, 10.19, 6.32], "O40": [8.37, 9.8, 3.23], "O41": [4.38, 6.92, 1.26], "O42": [5.96, 10.76, 4.26], "O43": [0.61, 1.54, 3.81], "O44": [8.98, 5.08, 0.81], "O45": [5.41, 10.92, 1.61], "O46": [3.13, 9.54, 0.25], "O47": [1.53, 0.48, 7.44], "O48": [7.92, 1.45, 7.94], "O49": [4.5, 1.59, 0.55], "O50": [10.93, 4.51, 10.37], "O51": [11.27, 4.06, 4.86], "O52": [7.1, 8.36, 5.47], "O53": [9.52, 9.92, 5.86], "O54": [7.16, 11.25, 6.5], "O55": [5.01, 0.95, 8.31], "O56": [6.58, 4.9, 1.52], "O57": [6.75, 6.25, 3.79], "O58": [10.7, 7.01, 9.0], "O59": [3.63, 3.28, 7.21], "O60": [3.09, 8.11, 9.21], "O61": [2.89, 8.8, 6.75], "O62": [5.62, 6.55, 10.44], "O63": [-0.64, 1.27, 9.3], "O64": [8.01, 10.63, 0.9], "O65": [1.81, 2.95, 2.11], "O66": [8.24, 7.96, 7.9], "O67": [11.47, 8.71, 4.04], "O68": [10.56, 7.38, 6.26], "O69": [1.22, 10.91, 1.94], "O70": [9.6, 7.29, 2.31], "O71": [5.97, 2.27, 5.8], "O72": [6.38, 1.14, 10.79], "O73": [8.73, 2.6, 5.62], "O74": [1.8, 1.0, 0.18], "O75": [5.57, 8.88, 8.31], "O76": [5.22, 10.97, 10.11], "O77": [4.25, 11.04, 7.22], "O78": [11.06, 4.28, 2.01], "O79": [1.36, 7.1, 11.11], "O80": [8.55, 2.7, 10.36], "O81": [10.53, 9.32, 1.21], "O82": [6.77, 1.03, 2.1], "O83": [4.68, 2.9, 3.36], "O84": [1.67, 10.66, 9.24], "O85": [4.66, 7.4, 5.75], "O86": [0.39, 8.4, 8.26], "O87": [2.94, 10.87, 4.67], "O88": [5.23, 4.76, 5.5], "O89": [3.89, 9.15, 2.89], "O90": [11.77, 6.78, 0.6], "O91": [7.25, 7.58, 1.66], "O92": [7.82, 8.21, 10.68], "O93": [10.33, 11.96, 1.94], "O94": [0.59, 5.56, 3.88], "O95": [3.26, 5.87, 7.88], "O96": [4.34, 4.32, 10.01], "O97": [5.9, 6.48, 7.7], "O98": [8.22, 5.74, 9.12], "O99": [8.58, 12.06, 4.48], "O100": [3.9, 4.32, 1.0], "O101": [2.45, 3.8, 4.68], "O102": [8.96, 4.92, 3.73], "O103": [1.45, 4.71, 9.76], "O104": [7.69, 11.03, 9.02], "O105": [-0.15, 9.23, 11.01], "Cl106": [8.2, 3.83, 7.63]}}, "gap_in_hse06_ev": 4.45, "gap_in_r2scan_ev": 3.34, "levels": [{"charges": "+1/0", "above_valence_edge_in_hse06_ev": 2.46, "below_conduction_edge_in_hse06_ev": 1.99, "above_valence_edge_in_r2scan_ev": 1.53}, {"charges": "0/−1", "above_valence_edge_in_hse06_ev": 1.49, "below_conduction_edge_in_hse06_ev": 2.96, "above_valence_edge_in_r2scan_ev": 0.81}, {"charges": "+1/−1", "above_valence_edge_in_hse06_ev": 1.98, "below_conduction_edge_in_hse06_ev": 2.47, "above_valence_edge_in_r2scan_ev": 1.17}], "vertical_levels": [{"from_charge": "0", "to_charge": "+1", "above_valence_edge_in_hse06_ev": -0.24, "below_conduction_edge_in_hse06_ev": 4.68, "notes_on_hse06": ["Here it lies within the valence band."]}, {"from_charge": "0", "to_charge": "−1", "above_valence_edge_in_hse06_ev": 3.32, "below_conduction_edge_in_hse06_ev": 1.12}, {"from_charge": "−1", "to_charge": "0", "above_valence_edge_in_hse06_ev": 0.18, "below_conduction_edge_in_hse06_ev": 4.27}], "u_by_charge_in_hse06_ev": {"0": -0.97}, "states_in_hse06": [{"charge": "+1", "unpaired_electrons": 0, "carriers": "on or beside the defect", "lowest_of_the_charges_tried_at_fermi_levels": "below 1.98 eV", "formation_energy_in_hse06_ev": -1.35, "formation_energy_in_r2scan_ev": -0.83, "correction_included_in_hse06_ev": 0.18, "bonds_of_the_added_Cl": "O at 1.68 Å", "new_bonds_between_anions": ["O63–Cl106 at 1.68 Å"], "other_minima": [{"uncorrected_energy_over_this_in_hse06_ev": 0.09, "unpaired_electrons": 0}], "unpaired_electrons_tried_in_either_method": [0, 2], "starts": {"HSE06": 2, "r²SCAN": 26}, "largest_force_ev_per_angstrom": 0.025, "relaxed_positions_of_atoms_that_moved_over_0.15_angstrom": {"Nb1": [1.0, 0.93, 2.19], "Nb30": [1.02, 0.65, 9.62], "O36": [2.38, 2.02, 9.1], "O63": [-0.88, 0.46, 9.25], "O84": [1.95, 10.66, 9.35], "Cl106": [10.79, 2.67, 8.01]}}, {"charge": "0", "unpaired_electrons": 1, "carriers": "on or beside the defect", "formation_energy_in_hse06_ev": 1.11, "formation_energy_in_r2scan_ev": 0.7, "bonds_of_the_added_Cl": "Nb at 2.59 Å", "atoms_with_most_spin": [{"atom": "Cl106", "spin": 0.52}, {"atom": "O95", "spin": 0.45, "from_the_added_atom_angstrom": 2.3, "bonds": "Nb at 1.98, Nb at 2.01 Å"}], "other_minima": [{"uncorrected_energy_over_this_in_hse06_ev": 0.1, "unpaired_electrons": 1}, {"uncorrected_energy_over_this_in_hse06_ev": 0.2, "unpaired_electrons": 1}], "unpaired_electrons_tried_in_either_method": [1], "starts": {"HSE06": 3, "r²SCAN": 29}, "largest_force_ev_per_angstrom": 0.038, "relaxed_positions_of_atoms_that_moved_over_0.15_angstrom": {"O83": [4.69, 2.79, 3.48], "O95": [3.49, 5.85, 8.06], "O100": [4.03, 4.23, 1.14], "O103": [1.56, 4.63, 10.11], "Cl106": [13.15, 6.01, 6.52]}}, {"charge": "−1", "unpaired_electrons": 0, "lowest_of_the_charges_tried_at_fermi_levels": "above 1.98 eV", "formation_energy_in_hse06_ev": 2.6, "formation_energy_in_r2scan_ev": 1.51, "correction_included_in_hse06_ev": -0.07, "bonds_of_the_added_Cl": "Nb at 2.37 Å", "other_minima": [{"uncorrected_energy_over_this_in_hse06_ev": 0.12, "unpaired_electrons": 0}], "unpaired_electrons_tried_in_either_method": [0, 2], "starts": {"HSE06": 3, "r²SCAN": 16}, "largest_force_ev_per_angstrom": 0.02, "relaxed_positions_of_atoms_that_moved_over_0.15_angstrom": {"O38": [9.99, 4.69, 7.12], "O41": [4.29, 6.89, 1.04], "O51": [11.12, 3.97, 4.74], "O58": [10.77, 6.87, 8.91], "O59": [3.76, 3.28, 7.32], "O79": [1.25, 7.21, 11.03], "O83": [4.68, 2.75, 3.52], "O95": [3.49, 5.94, 8.12], "O100": [4.09, 4.27, 1.23], "O103": [1.63, 4.65, 10.24], "Cl106": [12.82, 5.34, 6.67]}}], "notes_on_the_results": {"warnings": ["A later check found that this learned potential's quench tends to leave Nb₂O₅ too open. We haven't tested how that affects the defects."]}}